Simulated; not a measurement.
{"step": "H2O2* → 2 OH*", "covered_by": "Me-amd*, 4 in the cell, or 2.5 a nm²", "abbreviations": {"Me-amd": "N,N'-dimethylacetamidinate, C4H9N2"}, "face": "Rh(111)", "about": "Part of a network of reactions for the thermal atomic layer deposition of Rh on itself. The slab was cut from the crystal at rev-vdW-DF2's lattice (a = 3.811 Å), and is 6.6 Å thick, with its lowest 50% of atoms held. In rev-vdW-DF2's tests of this slab with Cl, CO and an adatom, a finer k-mesh than the energies' moved an energy of adsorption by up to 0.01 eV (0.6%), a wider cell (where the site was the same) by 0.04 eV (2.1%), and more held layers by 0.06 eV (3.0%), where the percentages are of those energies' mean size. The clean slab has no moment in rev-vdW-DF2, but r²SCAN+rVV10 has a magnetic state that is 3 meV an atom lower, which isn't used.", "method": "Plane-wave PAW DFT in our DFT code. rev-vdW-DF2 made the structures and vibrations, from starts that learned potentials proposed, and r²SCAN+rVV10, optB88-vdW and RPBE are single points on those structures. optB88-vdW is close kin to rev-vdW-DF2, so their agreement shows little. RPBE has no dispersion, so it binds large fragments too weakly, to the slab and to each other. A star marks what is adsorbed. Energies are electronic, with no zero-point energy unless they say so. PET-MAD ran with D3 dispersion. The slab is Rh100, with its lowest 50 atoms held, in a cell of 1.57 nm² by 25 Å, with a dipole correction. Its k-mesh is 2×2 shifted for structures and 3×3 for energies, which are extrapolated from a Gaussian smearing of 0.2 eV. Each energy had a search for lower electronic states. rev-vdW-DF2's also tested for a magnet, and the other methods have spin only where it found one. In a bond or a structure the slab's atoms are marked (s) and the layer's (l), and z is from the slab's highest atom under the layer alone. Atoms count as bonded within 1.22 times the sum of their covalent radii plus 0.1 Å, and hollows of different stacking aren't told apart. Wavenumbers are with the slab held still, so by the reduced mass the stretch of a bond to one of its atoms is too low, by up to about half where that atom is much the lighter. The layer is held still too, so the stretch of a heavy atom's bond to one of its light atoms can be several times too low. The layer's copies are spectators, and whatever the equation names is added to them. Every structure has that same count, which stay whole on the slab but are arranged anew, and its energy is taken against the layer alone, as its own search arranged it, which needn't be the lowest way. What is added can squeeze the spectators into the rest of a small cell, which can cost more than on a wide face at this coverage. Only a metal atom that is added, bare or in a complex, may bond to spectators, and not if one of its ligands is their like. Any other bond to one counts as another species, and so as another step. Whether such a layer would form, or last at a process's temperature, isn't tested here. Each reactant and product is at its lowest found, in a cell of its own with the whole layer.", "the_layer_alone_in_rev-vdW-DF2": {"copies_by_their_bonds": {"N to 1 Rh (×2)": 4}}, "search": "The learned potential PET-MAD began 18 scans and 40 guesses with the bonds half made, tried tops in 112 further arrangements of the spectators, and refined the lowest. DFT tried 3 of its lowest paths, and a lower one may exist. Moves between sites, of the spectators too, are taken to be faster than the step.", "known_errors": ["Against 15 barriers of small molecules on Ru, Rh, Ir and NiAl, derived from measurements (three are those of functionals that match molecular beams, one of them RPBE), the mean absolute error was 0.41 eV (46% of the mean size) in rev-vdW-DF2, 0.50 (55%) in r²SCAN+rVV10, 0.35 (39%) in optB88-vdW and 0.16 (18%) in RPBE. On average rev-vdW-DF2 put the 7 from the gas 0.56 eV (77%) too low, the 5 splittings on the surface 0.29 eV (31%) too low and the 3 recombinations 0.28 eV (22%) too high. In rev-vdW-DF2, 29 differences between them of over 0.2 eV (0.87 on average) were 58% off, and 86% had the right sign. So rev-vdW-DF2 missed our pass mark (0.2 eV and 25%, with differences under 50% off and 85% right in sign). RPBE met it. Trends between faces are barely tested. No measured case had a halogen, a precursor or a large ligand, or was on Mo or a silicide.", "That check is of clean faces. Among spectators only two values were checked, water's binding among O on Ru and CO's barrier to burning among O on Rh (with 0.44 of a layer, against the measured 0.5), and the mean absolute error was 0.18 eV (20% of the mean size) in rev-vdW-DF2, 0.33 (37%) in r²SCAN+rVV10, 0.18 (21%) in optB88-vdW and 0.27 (30%) in RPBE. These are too few for a pass.", "A lower arrangement may exist. A fragment that is no step's reactant has seldom had such a start.", "Of 161 random states and tops on covered faces, a search twice as long from another seed found one lower by over 0.1 eV for 29 (18%), by 1.12 eV at most, and only a higher one for 25. It found one for 1 of the 2 that had none.", "In 14 random cases with no spin in the narrower cells, VASP's r²SCAN+rVV10 gave the saddles' heights over their two ends within 0.008 eV of this program's on average (1.0% of their mean size), and 0.04 eV at worst."], "outcome": "The top is a saddle that was converged on DFT's forces, with a negative curvature along its mode. DFT relaxations from its two sides gave the structures before and after it. Those could stop at 0.05 eV/Å, so either may be a shelf and no true minimum.", "top_above_the_reactants_eV": {"covered": {"rev-vdW-DF2": 0.05, "r²SCAN+rVV10": 0.06, "optB88-vdW": 0.05, "RPBE": 0.24, "range": "0.19 eV, of values near zero (0.01 eV without RPBE)"}}, "top_above_the_free_molecule_eV": {"covered": {"rev-vdW-DF2": -0.8, "r²SCAN+rVV10": -0.91, "optB88-vdW": -0.88, "RPBE": 0.09, "range": "1.00 eV, 149% of their mean size (0.11 eV without RPBE)", "signs": "differ, but only by RPBE's"}, "clean": {"rev-vdW-DF2": -0.6, "r²SCAN+rVV10": -0.75, "optB88-vdW": -0.62, "RPBE": 0.03}}, "top_above_the_products_eV": {"covered": {"rev-vdW-DF2": 2.76, "r²SCAN+rVV10": 3.11, "optB88-vdW": 2.77, "RPBE": 2.56, "range": "0.55 eV, 20% of their mean size (0.35 eV without RPBE)"}, "clean": {"rev-vdW-DF2": 2.88, "r²SCAN+rVV10": 3.24, "optB88-vdW": 2.87, "RPBE": 2.46}}, "reaction_energy_eV": {"covered": {"rev-vdW-DF2": -2.71, "r²SCAN+rVV10": -3.04, "optB88-vdW": -2.72, "RPBE": -2.32, "range": "0.72 eV, 27% of their mean size (0.33 eV without RPBE)", "signs": "agree"}}, "rise_of_the_top_from_the_clean_face_eV": {"rev-vdW-DF2": -0.2, "r²SCAN+rVV10": -0.15, "optB88-vdW": -0.26, "RPBE": 0.06, "range": "0.32 eV, 191% of their mean size (0.11 eV without RPBE)", "signs": "differ, but only by RPBE's"}, "rates": {"about": "By transition-state theory, at kT/h over the highest in free energy of the top and the two sides, with no tunnelling, diffusion or count of equivalent paths. Where two fragments meet, a constant is per site, and is to be multiplied by both coverages. The adsorbate's atoms vibrate harmonically on a rigid slab, with imaginary modes and those under 50 cm⁻¹ raised to that, which understates the entropy of what is loosely bound. They leave out the layer's own vibrations and the entropy of its arrangements.", "°C": [200, 300, 400], "forward": {"rev-vdW-DF2_zero_point_change_to_the_top_eV": -0.04, "rev-vdW-DF2_prefactor_over_the_top_at_300_°C_per_s": "1.3e+12", "log10_rate_constant_per_s": {"rev-vdW-DF2": [11.9, 12.0, 12.0], "r²SCAN+rVV10": [11.8, 11.9, 11.9], "optB88-vdW": [11.9, 12.0, 12.0], "RPBE": [9.9, 10.3, 10.6], "range": [2.0, 1.7, 1.4], "range_without_RPBE": [0.1, 0.1, 0.1]}}, "backward": {"rev-vdW-DF2_zero_point_change_to_the_top_eV": -0.03, "rev-vdW-DF2_prefactor_over_the_top_at_300_°C_per_s": "3.5e+13", "log10_rate_constant_per_s": {"rev-vdW-DF2": [-15.6, -10.5, -6.9], "r²SCAN+rVV10": [-19.2, -13.5, -9.4], "optB88-vdW": [-15.6, -10.5, -6.9], "RPBE": [-13.4, -8.7, -5.3], "range": [5.8, 4.8, 4.1], "range_without_RPBE": [3.6, 3.0, 2.5]}}, "from_the_gas": {"about": "Of an ideal gas that is trapped at every collision, and then either leaves or takes this step, on 15 sites a nm². It assumes a free way to where the path begins, which may be a ready hole in the layer, so the real chance may be orders of magnitude lower.", "collisions_per_site_and_s_at_10_Pa": [14000.0, 13000.0, 12000.0], "log10_chance_per_collision_if_the_way_in_is_free": {"rev-vdW-DF2": [0.0, 0.0, 0.0], "r²SCAN+rVV10": [0.0, 0.0, 0.0], "optB88-vdW": [0.0, 0.0, 0.0], "RPBE": [-4.0, -3.7, -3.5], "range": [4.0, 3.7, 3.5], "range_without_RPBE": [0.0, 0.0, 0.0]}}}, "in_rev-vdW-DF2": {"apart": {"H2O2*": "no bond to the slab", "OH*": "O to 2 Rh"}, "along_the_path": {"before": {"eV_against_the_top_on_the_structures_mesh": -0.06, "parting_O1–O3_Å": 1.47, "bonded": "no bond to the slab"}, "top": {"eV_against_the_top_on_the_structures_mesh": 0.0, "parting_O1–O3_Å": 1.62, "bonded": "O to 1 Rh"}, "after": {"eV_against_the_top_on_the_structures_mesh": -2.67, "parting_O1–O3_Å": 2.49, "bonded": "O to 2 Rh; O to 1 Rh"}}, "at_the_top": {"bonds_to_the_slab_Å": {"O1–Rh(s)": [2.19]}, "own_bonds_Å": {"O1–H2": 0.99, "O1–O3": 1.62, "O3–H4": 1.0}, "bader_charge_e": -0.22, "bader_charges_e": {"O1": -0.63, "H2": 0.53, "O3": -0.64, "H4": 0.52}, "work_function_eV": {"the_layer_alone": 3.09, "with_it": 3.28}, "wavenumbers_cm-1": "375i 83 104 137 160 326 380 603 1036 1175 3252 3273", "to_the_nearest_spectators_Å": ["H2–H(l) 2.49", "H4–N(l) 2.69", "O1–C(l) 2.89"], "structure_Å": "O1 0.00 0.00 2.08; H2 -0.35 -0.92 1.96; O3 1.33 -0.38 2.92; H4 1.91 -0.57 2.14; Rh(s) 0.14 0.42 -0.06; H(l) -2.46 -1.26 3.26; N(l) 4.15 -2.05 2.03; C(l) 0.19 2.82 2.67"}}, "notes": ["Some of the clean face's values are from a cell of another width.", "On the clean face, the saddle's mode hardly changes the reacting O–O distance, so it's mainly another motion, such as a turn, a slide or an approach to the slab."], "doubts": ["The barrier to getting through the layer from the gas has no estimate here, and may be what limits this step."], "run_times": ["a search for a fragment's layers with the learned potential PET-MAD (220 atoms): 6,507 s on 16 vCPUs (AMD EPYC).", "anneals by molecular dynamics, and relaxations with a learned potential, and not DFT (160 atoms): 91 s on one shared H100.", "relaxations with a learned potential, and not DFT (160 atoms): 2 s on one shared H100.", "rev-vdW-DF2 relaxation of a slab in our DFT code, 4 runs (160 atoms): 304 to 665 s each on 16 vCPUs (AMD EPYC).", "rev-vdW-DF2 single point on a slab in our DFT code, with a search for lower electronic states, 3 runs (160 to 164 atoms): 145 to 1,446 s each on 16 vCPUs (AMD EPYC, Intel Xeon).", "a search for a fragment's poses with the learned potential PET-MAD (104 atoms): 312 s on 16 vCPUs (Intel Xeon).", "a search for a step's saddles with the learned potential PET-MAD, 2 runs (104 to 164 atoms): 2,040 to 4,058 s each on 16 vCPUs (AMD EPYC, Intel Xeon).", "a search for a fragment's poses among spectators with the learned potential PET-MAD (164 atoms): 787 s on 16 vCPUs (AMD EPYC).", "rev-vdW-DF2 search for a saddle and its ends in our DFT code, with the learned potential PET-MAD choosing the steps (164 atoms): 6,195 s on 16 vCPUs (Intel Xeon).", "r²SCAN+rVV10 single point on a slab in our DFT code, with a search for lower electronic states, 2 runs (160 to 164 atoms): 426 to 630 s each on 16 vCPUs (AMD EPYC, Intel Xeon).", "optB88-vdW single point on a slab in our DFT code, with a search for lower electronic states, 2 runs (160 to 164 atoms): 123 to 163 s each on 16 vCPUs (AMD EPYC, Intel Xeon).", "RPBE single point on a slab in our DFT code, with a search for lower electronic states, 2 runs (160 to 164 atoms): 175 to 264 s each on 16 vCPUs (AMD EPYC, Intel Xeon).", "rev-vdW-DF2 force constants of an adsorbate by finite differences in our DFT code (164 atoms): 2,025 s on 16 vCPUs (Intel Xeon)."]}